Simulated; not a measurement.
{"material": "Al₀.₀₆₂₅Ga₀.₉₃₇₅P₀.₈₁₂₅Sb₀.₁₈₇₅/Ge on GaAs(110)", "family": "junctions between semiconductors of different families", "design": {"substrate": "GaAs", "face": "110", "first": "Al0.0625Ga0.9375P0.8125Sb0.1875", "second": "Ge"}, "junction": "Al₀.₀₆₂₅Ga₀.₉₃₇₅P₀.₈₁₂₅Sb₀.₁₈₇₅/Ge on GaAs(110)", "substrate": "GaAs", "face": "110", "method": "VASP. Each layer is strained to the substrate's lattice and relaxed in r²SCAN+rVV10. Its band edges are HSE06's, plus the shift that spin–orbit coupling gives the valence edge in r²SCAN. A superlattice of the two, relaxed in r²SCAN, lines them up. An alloy's conduction edge is the centre of its lowest unfolded valley. Its valence edge comes from the centre of its cell's three top levels, split again by the standard three-band formula, with its parents' calculated splitting under this strain and the cell's own strength of spin–orbit coupling.", "check_against_measurements": {"summary": "Against 14 measured junctions between families, the barrier for holes missed by 0.38 eV on average and by up to 0.75. Ten have germanium or its tin alloy as one side, six of them from one laboratory, and all ten steps came out too large in size. Only two join a III–V to a II–VI, and both came out about 0.2 eV too small. The other two, with silicon and copper chloride, came out 0.6 eV too small, and silicon-rich layers were left out of these rules after that was seen. Ten were measured on (001), where the offset depends on the interface's make-up, and all were calculated on (110). Barriers for electrons missed by 0.34 on average, their changes were no better than predicting none, and the gaps weren't scored.", "properties": {"barrier for holes": {"bar": "missed, with values 0.38 eV off on average against a bar of 0.34, though its error in a change is 0.17 where predicting no change has 0.49", "least_change_taken_as_resolved": "0.65 eV"}}, "failed": {"barrier for electrons": "an error in a change of 0.34 eV, against a bar of 0.17 and 0.33 for predicting no change"}}, "limits": "The atoms are at rest and the interfaces abrupt. Each layer is taken as coherent and uniform, whether or not it could be grown so. This method's gaps are mostly too small, by up to about 0.3 eV in cubic III–V compounds, 0.5 in cubic II–VI ones and 0.9 in ZnO, so it can close a narrow gap that is really open. Real interfaces between families mix and dope each other, which is left out. Against the centre of the top levels in cells of 256 atoms, in r²SCAN without spin–orbit coupling, an alloy's valence edge was mostly within 0.04 eV, but up to 0.12 too low in alloys of very unlike anions, whose highest, partly localised level lay up to 0.18 above it. The small cell also mixes the valleys, so the conduction edge can lie 0.3 eV above the cell's lowest level, and is then uncertain by about 0.1.", "definition": "A barrier is the step in energy that a carrier meets in passing from the first layer into the second, as the mean of the superlattice's two interfaces. For electrons it is the second layer's conduction edge less the first's, and for holes the first layer's valence edge less the second's.", "barriers_eV": {"HSE06": {"electrons": -0.235, "holes": -0.63}, "HSE06 with spin–orbit coupling": {"electrons": -0.235, "holes": -0.67}}, "alignment_as_calculated": "of type I, with both carriers in the second layer, though its smaller barrier is near enough to zero for the method's error to change the type", "first_layer": {"material": "Al0.0625Ga0.9375P0.8125Sb0.1875", "cell": "one special quasirandom structure of 32 atoms", "unstrained_a_by_Vegards_law_A": 5.564, "mean_strain_in_plane_percent": 1.56, "strain_along_growth_axis_percent": -0.78, "mean_tensile_stress_in_plane_GPa": 2.8, "mean_bond_lengths_A": {"Al–P": 2.378, "Al–Sb": 2.606, "Ga–P": 2.397, "Ga–Sb": 2.581}, "band_gap_eV": {"HSE06": 1.671, "HSE06 with spin–orbit coupling": 1.616}, "HSE06_valleys_above_conduction_edge_eV": {"L": [0.04, 0.0, 0.26, 0.25], "Δ": [0.12, 0.08, 0.12], "X": [0.18, 0.11, 0.11], "Γ": [0.14]}, "splitting_of_top_two_valence_bands_from_its_parents_under_this_strain_eV": 0.129, "small_cells_own_highest_level_above_the_valence_edge_eV": 0.069, "structure_before_relaxing": {"cell_A": [[7.992, 0.0, 0.0], [0.0, 11.302, 0.0], [0.0, 0.0, 7.796]], "symbols": ["Al", "P", "Ga", "P", "Ga", "P", "Ga", "P", "Ga", "P", "Ga", "Sb", "Ga", "P", "Ga", "P", "Ga", "P", "Ga", "P", "Ga", "Sb", "Ga", "P", "Ga", "P", "Ga", "P", "Ga", "Sb", "Ga", "P"], "positions_A": [[0.0, 0.0, 0.974], [0.0, 1.413, 2.923], [1.998, 2.826, 2.923], [1.998, 4.238, 0.974], [0.0, 0.0, 4.872], [0.0, 1.413, 6.821], [1.998, 2.826, 6.821], [1.998, 4.238, 4.872], [0.0, 5.651, 0.974], [0.0, 7.064, 2.923], [1.998, 8.476, 2.923], [1.998, 9.889, 0.974], [0.0, 5.651, 4.872], [0.0, 7.064, 6.821], [1.998, 8.476, 6.821], [1.998, 9.889, 4.872], [3.996, 0.0, 0.974], [3.996, 1.413, 2.923], [5.994, 2.826, 2.923], [5.994, 4.238, 0.974], [3.996, 0.0, 4.872], [3.996, 1.413, 6.821], [5.994, 2.826, 6.821], [5.994, 4.238, 4.872], [3.996, 5.651, 0.974], [3.996, 7.064, 2.923], [5.994, 8.476, 2.923], [5.994, 9.889, 0.974], [3.996, 5.651, 4.872], [3.996, 7.064, 6.821], [5.994, 8.476, 6.821], [5.994, 9.889, 4.872]]}, "structure_after_relaxing": {"cell_A": [[7.992, 0.0, 0.0], [0.0, 11.302, 0.0], [0.0, 0.0, 7.807]], "symbols": ["Al", "P", "Ga", "P", "Ga", "P", "Ga", "P", "Ga", "P", "Ga", "Sb", "Ga", "P", "Ga", "P", "Ga", "P", "Ga", "P", "Ga", "Sb", "Ga", "P", "Ga", "P", "Ga", "P", "Ga", "Sb", "Ga", "P"], "positions_A": [[-0.132, 0.153, 0.99], [-0.022, 1.464, 2.945], [1.973, 2.794, 2.931], [1.952, 4.246, 1.021], [-0.007, 0.026, 4.838], [-0.028, 1.471, 6.8], [1.872, 2.925, 6.834], [1.955, 4.243, 4.841], [-0.003, 5.672, 1.006], [-0.013, 7.035, 2.95], [1.986, 8.317, 3.033], [1.964, 9.907, 1.009], [-0.024, 5.644, 4.852], [-0.03, 7.042, 6.809], [1.857, 8.467, 6.689], [1.951, 9.885, 4.814], [4.147, -0.016, 1.115], [4.022, 1.441, 2.962], [6.018, 2.82, 2.956], [6.033, 4.247, 1.021], [3.995, -0.121, 4.765], [4.014, 1.453, 6.818], [6.111, 2.961, 6.808], [6.034, 4.252, 4.836], [3.992, 5.535, 1.098], [4.021, 7.016, 2.955], [6.031, 8.431, 2.942], [6.061, 9.894, 1.028], [4.012, 5.505, 4.767], [4.009, 7.049, 6.816], [6.115, 8.575, 6.829], [6.036, 9.896, 4.838]]}}, "second_layer": {"material": "Ge", "cell": "four atoms", "unstrained_a_by_Vegards_law_A": 5.65, "mean_strain_in_plane_percent": 0.02, "strain_along_growth_axis_percent": 0.04, "mean_tensile_stress_in_plane_GPa": -0.0, "mean_bond_lengths_A": {"Ge–Ge": 2.447}, "band_gap_eV": {"HSE06": 0.806, "HSE06 with spin–orbit coupling": 0.711}, "HSE06_valleys_above_conduction_edge_eV": {"L": [0.0, 0.0, -0.0, -0.0], "Γ": [0.08], "Δ": [0.24, 0.24, 0.24], "X": [0.44, 0.44, 0.44]}, "r2SCAN_splitting_of_top_two_valence_bands_eV": 0.002, "structure_before_relaxing": {"cell_A": [[3.996, 0.0, 0.0], [0.0, 5.651, 0.0], [0.0, 0.0, 3.995]], "symbols": ["Ge", "Ge", "Ge", "Ge"], "positions_A": [[0.0, 0.0, 0.999], [0.0, 1.413, 2.996], [1.998, 2.826, 2.996], [1.998, 4.238, 0.999]]}, "structure_after_relaxing": {"cell_A": [[3.996, 0.0, 0.0], [0.0, 5.651, 0.0], [0.0, 0.0, 3.997]], "symbols": ["Ge", "Ge", "Ge", "Ge"], "positions_A": [[0.0, 0.0, 0.999], [-0.0, 1.413, 2.998], [1.998, 2.826, 2.998], [1.998, 4.238, 0.999]]}}, "superlattice_before_relaxing": {"cell_A": [[7.992, 0.0, 0.0], [0.0, 11.302, 0.0], [0.0, 0.0, 31.602]], "symbols": ["Al", "P", "Ga", "P", "Ga", "P", "Ga", "P", "Ga", "P", "Ga", "Sb", "Ga", "P", "Ga", "P", "Ga", "P", "Ga", "P", "Ga", "Sb", "Ga", "P", "Ga", "P", "Ga", "P", "Ga", "Sb", "Ga", "P", "Al", "P", "Ga", "P", "Ga", "P", "Ga", "P", "Ga", "P", "Ga", "Sb", "Ga", "P", "Ga", "P", "Ga", "P", "Ga", "P", "Ga", "Sb", "Ga", "P", "Ga", "P", "Ga", "P", "Ga", "Sb", "Ga", "P", "Ge", "Ge", "Ge", "Ge", "Ge", "Ge", "Ge", "Ge", "Ge", "Ge", "Ge", "Ge", "Ge", "Ge", "Ge", "Ge", "Ge", "Ge", "Ge", "Ge", "Ge", "Ge", "Ge", "Ge", "Ge", "Ge", "Ge", "Ge", "Ge", "Ge", "Ge", "Ge", "Ge", "Ge", "Ge", "Ge", "Ge", "Ge", "Ge", "Ge", "Ge", "Ge", "Ge", "Ge", "Ge", "Ge", "Ge", "Ge", "Ge", "Ge", "Ge", "Ge", "Ge", "Ge", "Ge", "Ge", "Ge", "Ge", "Ge", "Ge", "Ge", "Ge", "Ge", "Ge"], "positions_A": [[7.859, 0.153, 0.99], [7.969, 1.464, 2.945], [1.973, 2.794, 2.931], [1.952, 4.246, 1.021], [7.984, 0.026, 4.838], [7.963, 1.471, 6.8], [1.872, 2.925, 6.834], [1.955, 4.243, 4.841], [7.989, 5.672, 1.006], [7.979, 7.035, 2.95], [1.986, 8.317, 3.033], [1.964, 9.907, 1.009], [7.967, 5.644, 4.852], [7.961, 7.042, 6.809], [1.857, 8.467, 6.689], [1.951, 9.885, 4.814], [4.147, 11.286, 1.115], [4.022, 1.441, 2.962], [6.018, 2.82, 2.956], [6.033, 4.247, 1.021], [3.995, 11.181, 4.765], [4.014, 1.453, 6.818], [6.111, 2.961, 6.808], [6.034, 4.252, 4.836], [3.992, 5.535, 1.098], [4.021, 7.016, 2.955], [6.031, 8.431, 2.942], [6.061, 9.894, 1.028], [4.012, 5.505, 4.767], [4.009, 7.049, 6.816], [6.115, 8.575, 6.829], [6.036, 9.896, 4.838], [7.859, 0.153, 8.797], [7.969, 1.464, 10.753], [1.973, 2.794, 10.738], [1.952, 4.246, 8.828], [7.984, 0.026, 12.646], [7.963, 1.471, 14.607], [1.872, 2.925, 14.641], [1.955, 4.243, 12.648], [7.989, 5.672, 8.814], [7.979, 7.035, 10.758], [1.986, 8.317, 10.841], [1.964, 9.907, 8.816], [7.967, 5.644, 12.66], [7.961, 7.042, 14.616], [1.857, 8.467, 14.497], [1.951, 9.885, 12.621], [4.147, 11.286, 8.922], [4.022, 1.441, 10.769], [6.018, 2.82, 10.763], [6.033, 4.247, 8.828], [3.995, 11.181, 12.572], [4.014, 1.453, 14.626], [6.111, 2.961, 14.616], [6.034, 4.252, 12.643], [3.992, 5.535, 8.906], [4.021, 7.016, 10.762], [6.031, 8.431, 10.749], [6.061, 9.894, 8.835], [4.012, 5.505, 12.575], [4.009, 7.049, 14.623], [6.115, 8.575, 14.636], [6.036, 9.896, 12.646], [0.0, 0.0, 16.614], [0.0, 1.413, 18.612], [1.998, 2.826, 18.612], [1.998, 4.238, 16.614], [0.0, 0.0, 20.611], [0.0, 1.413, 22.609], [1.998, 2.826, 22.609], [1.998, 4.238, 20.611], [0.0, 0.0, 24.607], [0.0, 1.413, 26.606], [1.998, 2.826, 26.606], [1.998, 4.238, 24.607], [0.0, 0.0, 28.604], [0.0, 1.413, 30.603], [1.998, 2.826, 30.603], [1.998, 4.238, 28.604], [0.0, 5.651, 16.614], [0.0, 7.064, 18.612], [1.998, 8.477, 18.612], [1.998, 9.889, 16.614], [0.0, 5.651, 20.611], [0.0, 7.064, 22.609], [1.998, 8.477, 22.609], [1.998, 9.889, 20.611], [0.0, 5.651, 24.607], [0.0, 7.064, 26.606], [1.998, 8.477, 26.606], [1.998, 9.889, 24.607], [0.0, 5.651, 28.604], [0.0, 7.064, 30.603], [1.998, 8.477, 30.603], [1.998, 9.889, 28.604], [3.996, 0.0, 16.614], [3.996, 1.413, 18.612], [5.994, 2.826, 18.612], [5.994, 4.238, 16.614], [3.996, 0.0, 20.611], [3.996, 1.413, 22.609], [5.994, 2.826, 22.609], [5.994, 4.238, 20.611], [3.996, 0.0, 24.607], [3.996, 1.413, 26.606], [5.994, 2.826, 26.606], [5.994, 4.238, 24.607], [3.996, 0.0, 28.604], [3.996, 1.413, 30.603], [5.994, 2.826, 30.603], [5.994, 4.238, 28.604], [3.996, 5.651, 16.614], [3.996, 7.064, 18.612], [5.994, 8.477, 18.612], [5.994, 9.889, 16.614], [3.996, 5.651, 20.611], [3.996, 7.064, 22.609], [5.994, 8.477, 22.609], [5.994, 9.889, 20.611], [3.996, 5.651, 24.607], [3.996, 7.064, 26.606], [5.994, 8.477, 26.606], [5.994, 9.889, 24.607], [3.996, 5.651, 28.604], [3.996, 7.064, 30.603], [5.994, 8.477, 30.603], [5.994, 9.889, 28.604]]}, "superlattice_after_relaxing": {"cell_A": [[7.992, 0.0, 0.0], [0.0, 11.302, 0.0], [0.0, 0.0, 31.602]], "symbols": ["Al", "P", "Ga", "P", "Ga", "P", "Ga", "P", "Ga", "P", "Ga", "Sb", "Ga", "P", "Ga", "P", "Ga", "P", "Ga", "P", "Ga", "Sb", "Ga", "P", "Ga", "P", "Ga", "P", "Ga", "Sb", "Ga", "P", "Al", "P", "Ga", "P", "Ga", "P", "Ga", "P", "Ga", "P", "Ga", "Sb", "Ga", "P", "Ga", "P", "Ga", "P", "Ga", "P", "Ga", "Sb", "Ga", "P", "Ga", "P", "Ga", "P", "Ga", "Sb", "Ga", "P", "Ge", "Ge", "Ge", "Ge", "Ge", "Ge", "Ge", "Ge", "Ge", "Ge", "Ge", "Ge", "Ge", "Ge", "Ge", "Ge", "Ge", "Ge", "Ge", "Ge", "Ge", "Ge", "Ge", "Ge", "Ge", "Ge", "Ge", "Ge", "Ge", "Ge", "Ge", "Ge", "Ge", "Ge", "Ge", "Ge", "Ge", "Ge", "Ge", "Ge", "Ge", "Ge", "Ge", "Ge", "Ge", "Ge", "Ge", "Ge", "Ge", "Ge", "Ge", "Ge", "Ge", "Ge", "Ge", "Ge", "Ge", "Ge", "Ge", "Ge", "Ge", "Ge", "Ge", "Ge"], "positions_A": [[7.833, 0.006, 1.044], [7.969, 1.375, 2.958], [1.989, 2.704, 2.928], [2.003, 4.185, 1.041], [7.984, -0.047, 4.852], [7.965, 1.392, 6.807], [1.873, 2.843, 6.813], [1.951, 4.162, 4.826], [7.992, 5.557, 1.013], [7.974, 6.949, 2.948], [1.992, 8.23, 3.019], [2.012, 9.854, 1.005], [7.972, 5.573, 4.854], [7.964, 6.966, 6.808], [1.856, 8.391, 6.684], [1.945, 9.806, 4.801], [4.145, 11.339, 0.989], [4.02, 1.354, 2.944], [6.002, 2.731, 2.947], [5.988, 4.19, 1.028], [3.995, 11.092, 4.742], [4.013, 1.368, 6.796], [6.111, 2.877, 6.789], [6.04, 4.173, 4.819], [3.995, 5.573, 0.988], [4.014, 6.931, 2.942], [6.005, 8.336, 2.947], [5.981, 9.817, 1.048], [4.011, 5.414, 4.747], [4.01, 6.968, 6.795], [6.117, 8.494, 6.808], [6.04, 9.817, 4.825], [7.863, 0.07, 8.796], [7.97, 1.388, 10.744], [1.977, 2.712, 10.691], [1.957, 4.166, 8.794], [7.993, -0.085, 12.612], [7.997, 1.359, 14.562], [1.856, 2.861, 14.572], [1.96, 4.156, 12.584], [7.992, 5.586, 8.8], [7.979, 6.948, 10.745], [1.991, 8.223, 10.847], [1.97, 9.824, 8.822], [7.984, 5.555, 12.646], [7.993, 7.029, 14.57], [1.852, 8.529, 14.62], [1.959, 9.795, 12.625], [4.155, 11.206, 8.908], [4.027, 1.366, 10.754], [6.02, 2.75, 10.735], [6.034, 4.168, 8.801], [3.997, 11.085, 12.548], [3.994, 1.379, 14.589], [6.139, 2.847, 14.595], [6.039, 4.16, 12.63], [3.995, 5.455, 8.89], [4.028, 6.926, 10.758], [6.032, 8.343, 10.706], [6.065, 9.813, 8.805], [4.009, 5.417, 12.583], [3.99, 7.047, 14.594], [6.134, 8.523, 14.576], [6.037, 9.808, 12.578], [0.0, 0.121, 16.612], [-0.003, 1.517, 18.623], [1.984, 2.923, 18.615], [1.941, 4.275, 16.572], [-0.002, 0.074, 20.606], [-0.004, 1.501, 22.605], [1.996, 2.916, 22.634], [2.005, 4.324, 20.626], [-0.001, 0.091, 24.609], [0.004, 1.487, 26.619], [1.996, 2.91, 26.654], [1.994, 4.325, 24.644], [-0.0, 0.11, 28.644], [-0.032, 1.479, 30.68], [1.996, 2.876, 30.664], [2.0, 4.33, 28.664], [-0.003, 5.772, 16.608], [-0.002, 7.163, 18.624], [1.984, 8.569, 18.627], [1.941, 9.929, 16.604], [-0.004, 5.721, 20.605], [-0.004, 7.145, 22.604], [1.995, 8.56, 22.613], [2.005, 9.976, 20.623], [-0.003, 5.742, 24.615], [0.004, 7.158, 26.611], [1.995, 8.581, 26.594], [1.993, 9.979, 24.598], [-0.01, 5.739, 28.602], [-0.019, 7.047, 30.658], [2.0, 8.406, 30.466], [1.995, 9.979, 28.597], [3.994, -0.055, 16.742], [3.994, 1.503, 18.63], [6.003, 2.922, 18.619], [6.047, 4.273, 16.58], [3.993, 0.103, 20.636], [3.995, 1.505, 22.635], [5.991, 2.917, 22.627], [5.982, 4.324, 20.624], [3.993, 0.084, 24.622], [3.99, 1.488, 26.622], [5.994, 2.891, 26.628], [5.994, 4.322, 24.634], [3.995, 0.103, 28.636], [4.032, 1.489, 30.652], [5.999, 2.938, 30.607], [5.994, 4.336, 28.6], [3.995, 5.596, 16.736], [3.994, 7.15, 18.628], [6.004, 8.57, 18.616], [6.047, 9.928, 16.578], [3.995, 5.751, 20.634], [3.995, 7.151, 22.632], [5.992, 8.565, 22.632], [5.982, 9.974, 20.625], [3.995, 5.737, 24.625], [3.99, 7.162, 26.61], [5.995, 8.569, 26.651], [5.995, 9.977, 24.638], [4.008, 5.74, 28.59], [4.018, 7.048, 30.637], [5.994, 8.52, 30.648], [5.996, 9.987, 28.663]]}, "run_times": ["r²SCAN+rVV10 relaxation of a strained layer in VASP, 2 runs (4 to 32 atoms): 121 to 2,143 s each on 16 vCPUs (AMD EPYC).", "r²SCAN and HSE06 levels of a strained layer in VASP, 2 runs (4 to 32 atoms): 413 to 2,741 s each on 16 vCPUs (AMD EPYC).", "r²SCAN levels of a strained layer, without and with spin–orbit coupling, in VASP, 2 runs (4 to 32 atoms): 45 to 867 s each on 16 vCPUs (AMD EPYC).", "r²SCAN relaxation of the superlattice in VASP (128 atoms): 3,160 s on 60 vCPUs (AMD EPYC)."]}